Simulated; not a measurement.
{"formula": "C12H9Cl2N5OZn2", "space_group": "C2/c", "property": "relaxed structure and formation energy", "method": {"name": "r²SCAN+rVV10", "program": "dft", "known_error": "On molecular and organic crystals with hydrogen in our tests, none with a Hubbard U, it put 14 formation energies 0.1 eV per atom below their measured enthalpies, and made volumes 5% too small, on average. Its competing phases and elements may have used any of our builds. Put on one zero, their energies agreed within 0.13 meV per atom in nine of ten, but about one magnetic run in fifty ended in another state."}, "notes": ["The hull is built from a list of measured and predicted phases of these elements, in the same method. Most of those were relaxed by a learned potential and then loosely by DFT, which in a few left the potential's cell as it was.", "The formation energy leaves out zero-point energy, which matters with so much hydrogen.", "An organic compound can lie far above the hull and still keep, since its bonds change only over high barriers.", "The groups are judged by their atoms' distances, and leave out bonds to metals.", "A label such as C1 counts that element's sites, in the structure's order.", "The formation energy is relative to hcp Zn, graphite, O₂ molecules, N₂ molecules, H₂ molecules and Cl₂ molecules.", "Our list of phases has no other structure of this formula, so none was compared.", "The gap in r²SCAN+rVV10 is typically 20 to 30% too narrow, by our tests."], "structure": {"cell": {"a": 12.065, "b": 7.774, "c": 15.527, "beta": 104.2}, "sites": [["Zn", "8f", 0.0526, 0.1615, 0.1641], ["C", "8f", 0.0128, 0.2067, 0.5304], ["C", "8f", 0.0259, 0.2328, 0.6903], ["C", "8f", 0.0621, 0.2845, 0.6112], ["C", "8f", 0.1246, 0.3645, 0.4581], ["C", "8f", 0.1443, 0.4118, 0.6134], ["C", "8f", 0.1756, 0.4515, 0.5356], ["O", "4e", 0, 0.2948, 0.25], ["N", "4e", 0, 0.6597, 0.25], ["N", "8f", 0.016, 0.0677, 0.711], ["N", "8f", 0.0436, 0.245, 0.4556], ["H", "4e", 0, 0.421, 0.25], ["H", "8f", 0.0567, 0.1156, 0.9756], ["H", "8f", 0.1466, 0.3923, 0.3959], ["H", "8f", 0.1832, 0.4766, 0.6754], ["H", "8f", 0.2376, 0.4486, 0.0341], ["Cl", "8f", 0.2288, 0.1545, 0.1461]], "relaxed_in": "r²SCAN+rVV10", "before_relaxation": {"source": "a measured one from the Crystallography Open Database", "space_group": "C2/c", "cell": {"a": 12.334, "b": 7.84, "c": 15.597, "beta": 101.62}, "sites": [["Zn", "8f", 0.0563, 0.1725, 0.1647], ["C", "8f", 0.0083, 0.2088, 0.5297], ["C", "8f", 0.0253, 0.2209, 0.69], ["C", "8f", 0.0602, 0.2742, 0.6093], ["C", "8f", 0.1193, 0.3635, 0.4561], ["C", "8f", 0.1444, 0.3938, 0.6106], ["C", "8f", 0.1732, 0.438, 0.5326], ["O", "4e", 0, 0.3036, 0.25], ["N", "4e", 0, 0.6722, 0.25], ["N", "8f", 0.0161, 0.057, 0.7103], ["N", "8f", 0.0368, 0.2508, 0.4537], ["H", "4e", 0, 0.408, 0.25], ["H", "8f", 0.0494, 0.1318, 0.9715], ["H", "8f", 0.1407, 0.3922, 0.4041], ["H", "8f", 0.1803, 0.4426, 0.663], ["H", "8f", 0.2288, 0.4823, 0.0318], ["Cl", "8f", 0.2289, 0.1669, 0.1455]]}}, "values": {"formation_energy_eV_per_atom": -0.241, "energy_above_hull_meV_per_atom": 196, "cohesive_energy_eV_per_atom": 4.96, "band_gap_eV": 3.39, "gap_is_direct": false, "least_direct_gap_eV": 3.42, "density_g_per_cm3": 2.07, "volume_Å3_per_atom": 11.39, "magnetic_order": "none", "covalent_groups_of_non_metals_per_formula_unit": {"C12H8N5": 1, "OH": 1}, "dimensions_of_bonding": 1, "is_polar": false, "nearest_neighbours_Å": {"O–H": 0.98, "C–H": 1.08, "C–N": 1.34, "C–C": 1.39, "Zn–O": 1.92, "Zn–Cl": 2.21}, "neighbours": {"Zn": "1 O at 1.92 Å, 2 N at 2.01 and 2.04 Å and 1 Cl at 2.21 Å [ZnON₂Cl tetrahedron, angles 95 to 126°]", "C1 and C4": "1 H at 1.08 Å, 1 N at 1.34 Å and 1 C at 1.39 Å (N–C–C 122 to 123°)", "C2": "2 N at 1.34 Å and 1 C at 1.46 Å", "C3": "3 C (1 at 1.39, 1 at 1.40 and 1 at 1.46 Å)", "C5 and C6": "1 H at 1.08 Å and 2 C at 1.39 to 1.40 Å (C–C–C 119°)", "O": "1 H at 0.98 Å and 2 Zn at 1.92 Å (Zn–O–Zn 115°)", "N1": "2 C at 1.34 Å (103° apart)", "N2": "1 C at 1.34 Å, 1 N at 1.36 Å (C–N–N 106°) and 1 Zn at 2.01 Å", "N3": "2 C at 1.34 Å (119° apart) and 1 Zn at 2.04 Å", "H1": "1 O at 0.98 Å, facing 1 N at 1.86 Å (O–H···N 180°)", "H2, H3, H4 and H5": "1 C at 1.08 Å", "Cl": "1 Zn at 2.21 Å"}, "shortest_distances_of_other_pairs_Å": {"Zn–Zn": 3.22}, "lowest_mixture_of_other_formulas": [{"formula": "Zn(NH3)2Cl2", "space_group": "Ima2", "share_of_atoms": 0.355, "formation_energy_eV_per_atom": -0.771, "structure_is_by_analogy": true}, {"formula": "C", "share_of_atoms": 0.339}, {"formula": "C3H6N6", "space_group": "P2_1/c", "share_of_atoms": 0.242, "formation_energy_eV_per_atom": -0.23}, {"formula": "ZnO", "space_group": "P6_3mc", "share_of_atoms": 0.065, "formation_energy_eV_per_atom": -1.665, "structure_is_from": "the Materials Project"}], "energy_above_that_mixture_meV_per_atom": 196}, "measured": ["Measured at an unlisted temperature: a = 12.334 Å, b = 7.840 Å, c = 15.597 Å and β = 101.62° (Xu et al., Dalton transactions, 2011; COD 7015100). The relaxed volume is 4.4% smaller. In the measured cell, the relaxed fractional coordinates put every atom but H within 0.15 Å of its measured place, and every H within 0.33 Å. A measured place of H is often rough, above all where it was found with X-rays, which hardly see H and put it too near the atom that it is bonded to."], "notes_on_the_results": {"notes": ["DFT reaches this structure both by itself and after a learned potential has taken the relaxation's first steps. No distortion of lower symmetry was looked for, except any that an order of spins or orbitals brings, so the crystal may be unstable against one.", "Through its 1 O, 2 N and 1 Cl, Zn shares a corner with 1 Zn (Zn–O–Zn 115°). That count leaves out C.", "The strongest bonds, judged by their lengths, form chains, and the shortest contact between those is N–H at 1.86 Å. Between atoms other than H it is O–N at 2.84 Å.", "No moments survive from a start with parallel spins.", "The band gap is indirect, from a point near k = (0.46, 0, 0.04) to the zone-boundary point k = (0.5, 0.5, 0). The least direct gap lies at the zone-boundary point k = (0.5, 0.5, 0). Here k is in the reciprocal axes of the conventional cell."]}, "run_times": {"relaxation_and_ground_state": ["The learned potential PET-MAD, first guess at the structure, which DFT may not use (62 atoms): 34 s on 4 vCPUs (AMD EPYC).", "r²SCAN+rVV10 single point, 2 runs (62 atoms, spin-polarised): 15 s (15 k-points) and 20 s (16 k-points) on 16 vCPUs (AMD EPYC).", "r²SCAN+rVV10 relaxation, 4 runs (62 atoms): from 14 s (9 k-points, 5 steps) to 27 s (15 k-points, 11 steps) on 16 vCPUs (AMD EPYC), summing to 84 s.", "r²SCAN+rVV10 single point with band energies, 2 runs (62 atoms, 18 k-points): 16 s (bands at 23 k-points) and 28 s (bands at 52 k-points) on 16 vCPUs (AMD EPYC).", "Together these used 46 vCPU-minutes."]}}